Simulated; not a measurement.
{"formula": "BaMn2Sb2", "space_group": "I4/mmm", "property": "sound speeds, the Debye temperature, and rough estimates of the thermal conductivity", "method": {"name": "Christoffel's equation for sound, starting from the crystal as relaxed in RPBE", "program": "dft", "run_in": "RPBE", "by_quantity": ["Debye temperature, longitudinal speed of sound, transverse speed of sound: RPBE, from the elastic constants"], "in_general": "The elastic constants, from strained cells in the ground state's own method, give the speeds and the Debye temperature. Cahill's model gives the conductivity of a glass, and Slack's formula a rough one for the crystal, with no scattering calculated and the anharmonicity guessed from Poisson's ratio. In our test on 51 measured crystals, with r²SCAN's elastic constants, Slack's was typically off by a factor of 2.6, either way. The ground state's own program gives the stresses. Our own scripts fit the elastic constants to them, and apply the published formulas."}, "values": {"longitudinal_sound_speed_of_a_polycrystal_in_km/s": 3.18, "shear_sound_speed_of_a_polycrystal_in_km/s": 1.75, "Debye_mean_of_the_sound_speeds_in_km/s": 1.93, "highest_sound_speed_in_any_direction_in_km/s": 3.53, "lowest_sound_speed_in_any_direction_in_km/s": 1.56, "acoustic_impedance_of_a_polycrystal_in_MRayl": 18.2, "Debye_temperature_from_the_elastic_constants_in_K": 189, "least_lattice_thermal_conductivity_at_300_K_by_Cahill's_model_in_W/(m_K)": 0.39, "lattice_thermal_conductivity_at_300_K_by_Slack's_formula_in_W/(m_K)": 2.6}, "structure": {"cell": {"a": 4.451, "c": 14.402}, "sites": [["Ba", "2a", 0, 0, 0], ["Mn", "4d", 0, 0.5, 0.25], ["Sb", "4e", 0, 0, 0.3626]], "relaxed_in": "RPBE", "starting_structure": "a calculated one from the Materials Project"}, "notes_on_the_results": {"notes": ["Sound, from the elastic constants by the DFT code's RPBE: in a polycrystal 3.18 km/s lengthwise and 1.75 in shear, from a bulk modulus of 34.3 GPa, a shear modulus of 17.6 GPa and a density of 5.71 g/cm³. Its acoustic impedance is 18.2 MRayl.", "The three waves' speeds in km/s are 3.53, 1.78 and 1.65 along a; 2.84, 1.65 and 1.65 along c. Over all directions they range from 1.56 to 3.53.", "Debye temperature: 189 K, from a mean speed of 1.93 km/s, which is over the single crystal's directions and weights the slowest waves most.", "Cahill's model gives 0.39 W/(m K) at 300 K for the conductivity that its lattice would have as a glass, which is roughly the least that it could have.", "Slack's formula gives 2.6 W/(m K) at 300 K, for 5 atoms in the primitive cell and a Grüneisen parameter of 1.66, which is only guessed from Poisson's ratio, 0.28. No scattering of phonons was calculated."]}, "run_times": {"this_calculation": ["RPBE relaxation in a fixed cell for the elastic constants, 5 runs (5 atoms, 15×15×15 k-mesh, spin-polarised): from 27 s (1 step) to 3.8 min (4 steps) on 16 vCPUs, summing to 14 min."]}}